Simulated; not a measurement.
{"material": "amorphous SiO₂/largely crystalline HfO₂ with an oxide layer of 75% Y and 25% Li", "family": "dipole layers between amorphous silica and largely crystalline hafnia", "design": {"dopant": "Li", "codopant": "Y", "share": 75}, "added_cations_1e14_per_cm2": {"Li": 1.81, "Y": 5.44}, "method": "Learned potentials made this structure. NEP89 quenched the two films, and PET-MAD relaxed them, and then, with every mass set to 25 u, melted the middle of the stack at 5000 K, held it at 3200 K for 4.5 ps, cooled it to 1400 K in 9 ps and then to 100 K, and relaxed it. r²SCAN at 500 eV (PAW, Γ point, dipole correction) then relaxed it for up to 12 steps, towards 0.12 eV/Å. Atoms tagged 0 stayed where the potentials put them, and those tagged 2 moved as one body. The undoped stacks' and crystalline oxides' values were calculated beforehand in the DFT code, with the same PAW files. A threshold shift is the vacuum step of a blank, which is the same stack with a layer of HfO₂, less this stack's.", "check_against_measurements": "This method missed its check: for six elements, differences between mean shifts were 0.32 V off, where 0.25 was allowed and predicting no change gives 0.44. That supports a large change's direction, and not its size. The other quantities are unchecked. No measured shift was compared for Li. Measured with Y alone, in other stacks: −0.14 V for 0.1 nm of its oxide, and −0.22 V for 0.7 nm (Zheng et al., IEEE Transactions on Electron Devices, 2022).", "limits": "There is no silicon channel, gate metal or fixed charge, and the layer was put at the interface by hand. The potentials have no explicit long-range electrostatics. PET-MAD's energies favour large dipoles more than r²SCAN's do, so it probably exaggerates differences between layers. The slab's free faces can set its gap. The melt's height is fixed by an assumed volume for each oxide, which the added thickness mostly repeats.", "note": "This is one small glass. Its step scatters from glass to glass by 0.6 to 1.2 V, depending on the layer, so only the mean of many is a prediction. A state's shares are as the DFT code divides it among the atoms, and another division would give other shares.", "zero_of_the_shifts": "The blank only adds HfO₂ to HfO₂, which should shift nothing, yet its vacuum step lies 0.26 ± 0.05 V from that of the stack with no layer, for an unknown cause. So the zero of these shifts is unsure by about that much, and those from the blank were mostly more negative than the measured ones.", "threshold_shift_of_all_cells_V": {"mean": -0.529, "standard_error": 0.073, "cells": 128, "mean_from_the_stack_with_no_layer": -0.265}, "r2SCAN": {"vacuum_step_hafnia_less_silica_eV": -1.305, "slab_gap_eV": 3.749, "highest_filled_state_shares": {"Si": 0.0, "O": 0.94, "Hf": 0.06, "Y": 0.0, "Li": 0.0}, "lowest_empty_state_shares": {"Si": 0.0, "O": 0.44, "Hf": 0.56, "Y": 0.0, "Li": 0.0}, "threshold_shift_V": -0.239, "largest_force_left_eV_per_angstrom": 0.275, "dopants": {"Li": {"effective_coordination_number": 2.31, "oxygen_bond_angstrom": 1.967, "share_of_its_oxygens_on_Si": 0.8, "share_of_its_oxygens_on_Hf": 0.4}, "Y": {"effective_coordination_number": 5.16, "oxygen_bond_angstrom": 2.246, "share_of_its_oxygens_on_Si": 0.5, "share_of_its_oxygens_on_Hf": 0.69}}, "Si_O_Si_bridges": 41, "oxygens_on_one_Si": 14, "O_O_bonds": 0}, "structure_from_the_learned_potentials": {"cell_angstrom": [10.5, 10.5, 29.0], "elements": "Si O Si Si Si O O O O Si O O Si O O O O O Si O O Si O O Si Si O Si O Si O O O O Si O O Si O Si O O O Si Si O Si Si Si O Si O O O Si O O O O O O O O Si O O O O O Si O O Hf O Hf O O O O O O Hf O O O Hf Hf O Hf O O Hf Hf Hf O O Hf O Hf O O Hf Hf Hf O Hf O O O Hf O O Hf Hf Hf O O O O O O Hf O O Hf O O O O O O O O O O Hf O O Hf Hf O O O O Y O O Li Y Y O O Y Y O O Li O O Y O O", "tags": "000010011100010000011100110110011101101110000110110000111001101111001000221212122212212122222111211121122122221122122121122111222221111112111111111111111111111111", "positions_angstrom": [[8.664, 9.329, 6.36], [10.185, 8.838, 6.299], [7.684, 6.596, 6.213], [7.259, 2.282, 8.639], [7.774, 7.696, 11.916], [2.057, 10.131, 6.281], [5.978, 1.662, 7.845], [2.442, 5.615, 11.334], [0.504, 1.825, 19.923], [2.811, 2.368, 9.225], [9.453, 3.037, 5.366], [3.985, 9.291, 7.756], [4.941, 5.082, 6.386], [9.807, 9.774, 9.725], [10.035, 4.465, 7.615], [1.264, 8.725, 8.345], [8.048, 9.364, 7.88], [1.68, 3.224, 8.412], [7.469, 8.053, 8.68], [7.09, 2.21, 15.792], [3.565, 7.323, 9.64], [1.9, 0.204, 14.339], [6.226, 5.941, 5.87], [8.746, 0.332, 5.75], [5.238, 4.384, 9.329], [3.822, 6.432, 10.973], [8.416, 2.32, 7.524], [9.153, 0.582, 10.464], [4.166, 3.197, 9.406], [5.539, 1.998, 6.3], [4.389, 0.881, 6.029], [7.349, 3.672, 13.511], [0.687, 7.56, 10.61], [9.075, 8.234, 12.728], [3.386, 0.126, 7.071], [2.441, 1.965, 10.762], [0.307, 5.014, 10.005], [2.026, 5.938, 6.234], [7.904, 1.336, 9.765], [6.478, 2.447, 14.284], [6.74, 3.7, 9.298], [6.88, 1.986, 5.377], [7.811, 8.13, 5.612], [4.512, 8.522, 9.058], [0.859, 4.606, 8.529], [10.436, 1.578, 10.685], [1.303, 0.975, 11.347], [1.22, 8.806, 6.723], [0.872, 6.048, 11.164], [4.081, 7.26, 12.332], [9.922, 4.499, 5.986], [8.8, 5.603, 5.591], [1.813, 5.718, 7.835], [5.887, 7.891, 8.539], [7.222, 5.3, 13.701], [10.49, 5.765, 12.461], [5.777, 5.774, 14.243], [4.932, 5.23, 7.99], [3.539, 5.602, 5.768], [1.646, 9.976, 10.768], [3.368, 10.213, 13.924], [0.9, 5.006, 5.47], [4.741, 9.532, 10.288], [0.725, 8.984, 9.844], [7.83, 7.884, 10.281], [7.572, 6.047, 12.217], [4.967, 3.49, 6.076], [1.839, 7.519, 5.981], [1.026, 9.418, 14.933], [8.409, 1.913, 5.953], [7.998, 6.759, 7.828], [3.024, 1.074, 8.314], [6.22, 5.255, 22.108], [7.331, 3.505, 21.817], [1.902, 0.927, 18.399], [10.053, 0.002, 21.62], [0.075, 0.026, 18.22], [7.662, 1.756, 23.631], [5.572, 3.418, 17.663], [4.853, 1.752, 23.583], [10.052, 3.498, 21.616], [3.555, 0.002, 23.206], [10.493, 7.784, 16.909], [2.083, 0.001, 21.814], [7.333, 0.007, 21.818], [8.065, 10.142, 13.65], [0.968, 1.752, 22.097], [0.943, 5.347, 19.922], [0.97, 8.752, 22.099], [2.411, 8.753, 23.629], [2.41, 1.755, 23.623], [8.808, 3.502, 23.204], [0.97, 5.251, 22.098], [9.891, 3.867, 19.45], [4.062, 7.54, 15.666], [6.72, 7.04, 17.681], [6.22, 8.756, 22.106], [1.646, 6.752, 14.841], [7.362, 7.112, 19.439], [6.27, 5.26, 20.01], [4.804, 0.005, 21.623], [3.011, 7.106, 19.775], [5.048, 3.775, 19.494], [8.807, 0.004, 23.206], [7.664, 5.253, 23.634], [9.284, 0.455, 19.567], [10.105, 1.753, 23.576], [4.854, 5.254, 23.582], [2.082, 7.002, 21.816], [6.217, 1.755, 22.107], [2.497, 9.93, 17.208], [0.325, 3.914, 17.723], [3.556, 7.001, 23.208], [3.553, 3.502, 23.207], [6.875, 1.817, 17.724], [10.05, 7.001, 21.616], [4.854, 8.752, 23.579], [8.252, 5.951, 14.766], [2.411, 5.252, 23.628], [1.893, 1.471, 15.388], [1.292, 8.316, 19.952], [8.81, 7.002, 23.207], [7.664, 8.758, 23.633], [8.993, 8.43, 19.335], [10.481, 7.17, 18.9], [3.023, 4.428, 16.019], [4.802, 7.003, 21.623], [10.106, 5.25, 23.573], [4.802, 3.502, 21.624], [2.083, 3.504, 21.811], [10.106, 8.748, 23.575], [2.073, 6.756, 17.928], [6.371, 8.824, 20.062], [3.202, 0.542, 19.701], [7.971, 0.111, 18.039], [2.199, 8.169, 16.3], [8.964, 5.702, 19.193], [7.332, 7.006, 21.823], [2.178, 4.603, 17.787], [4.943, 10.263, 19.358], [2.865, 2.71, 18.095], [5.24, 0.647, 17.537], [8.526, 2.375, 19.086], [7.938, 8.801, 15.242], [3.54, 5.848, 14.356], [6.632, 8.604, 12.67], [8.647, 0.203, 11.896], [9.018, 4.899, 11.461], [3.919, 2.309, 16.104], [10.087, 7.085, 14.309], [5.925, 1.795, 19.879], [6.527, 0.966, 13.564], [9.439, 9.735, 16.524], [4.645, 9.425, 12.372], [1.199, 0.893, 12.962], [9.3, 0.604, 14.824], [0.056, 1.959, 14.796], [3.568, 5.132, 19.301], [4.95, 2.943, 14.363], [6.35, 7.387, 15.7], [4.085, 8.454, 19.047], [5.008, 5.352, 10.617]]}, "structure_after_r2SCAN": {"cell_angstrom": [10.5, 10.5, 29.0], "elements": "Si O Si Si Si O O O O Si O O Si O O O O O Si O O Si O O Si Si O Si O Si O O O O Si O O Si O Si O O O Si Si O Si Si Si O Si O O O Si O O O O O O O O Si O O O O O Si O O Hf O Hf O O O O O O Hf O O O Hf Hf O Hf O O Hf Hf Hf O O Hf O Hf O O Hf Hf Hf O Hf O O O Hf O O Hf Hf Hf O O O O O O Hf O O Hf O O O O O O O O O O Hf O O Hf Hf O O O O Y O O Li Y Y O O Y Y O O Li O O Y O O", "tags": "000010011100010000011100110110011101101110000110110000111001101111001000221212122212212122222111211121122122221122122121122111222221111112111111111111111111111111", "positions_angstrom": [[8.664, 9.329, 6.36], [10.185, 8.838, 6.299], [7.684, 6.596, 6.213], [7.259, 2.282, 8.639], [7.769, 7.501, 11.797], [2.057, 10.131, 6.281], [5.978, 1.662, 7.845], [2.431, 5.662, 11.36], [0.47, 1.768, 19.42], [2.824, 2.376, 9.212], [9.453, 3.037, 5.366], [3.985, 9.291, 7.756], [4.941, 5.082, 6.386], [9.823, 9.821, 9.671], [10.035, 4.465, 7.615], [1.264, 8.725, 8.345], [8.048, 9.364, 7.88], [1.68, 3.224, 8.412], [7.469, 8.053, 8.68], [6.855, 2.047, 15.304], [3.524, 7.32, 9.543], [2.014, 0.194, 14.228], [6.226, 5.941, 5.87], [8.746, 0.332, 5.75], [5.24, 4.388, 9.323], [3.802, 6.492, 10.898], [8.416, 2.32, 7.524], [9.204, 0.618, 10.453], [4.185, 3.19, 9.385], [5.539, 1.998, 6.3], [4.389, 0.881, 6.029], [7.264, 3.37, 12.988], [0.677, 7.57, 10.6], [9.063, 8.061, 12.601], [3.386, 0.126, 7.071], [2.475, 1.985, 10.749], [0.313, 5.011, 9.986], [2.026, 5.938, 6.234], [7.916, 1.358, 9.796], [6.356, 2.174, 13.746], [6.746, 3.707, 9.288], [6.88, 1.986, 5.377], [7.811, 8.13, 5.612], [4.512, 8.522, 9.058], [0.859, 4.606, 8.529], [10.471, 1.643, 10.644], [1.321, 1.022, 11.336], [1.22, 8.806, 6.723], [0.839, 6.057, 11.147], [4.047, 7.359, 12.215], [9.922, 4.499, 5.986], [8.8, 5.603, 5.591], [1.813, 5.718, 7.835], [5.887, 7.891, 8.539], [7.088, 4.976, 13.299], [10.421, 5.64, 12.365], [5.605, 5.424, 13.736], [4.932, 5.23, 7.99], [3.539, 5.602, 5.768], [1.62, 10.003, 10.782], [3.586, 10.551, 13.932], [0.9, 5.006, 5.47], [4.737, 9.527, 10.281], [0.721, 9.004, 9.84], [7.892, 7.865, 10.222], [7.583, 5.845, 11.927], [4.967, 3.49, 6.076], [1.839, 7.519, 5.981], [1.299, 9.256, 14.421], [8.409, 1.913, 5.953], [7.998, 6.759, 7.828], [3.024, 1.074, 8.314], [6.184, 5.152, 21.591], [7.295, 3.402, 21.3], [1.804, 0.819, 17.705], [10.016, -0.101, 21.103], [-0.104, -0.006, 17.675], [7.626, 1.653, 23.114], [5.649, 3.392, 17.208], [4.817, 1.649, 23.066], [10.016, 3.395, 21.099], [3.519, -0.101, 22.689], [10.352, 7.558, 16.479], [2.047, -0.102, 21.297], [7.297, -0.096, 21.301], [8.113, 9.871, 13.51], [0.932, 1.649, 21.58], [0.902, 5.199, 19.439], [0.934, 8.649, 21.582], [2.375, 8.65, 23.112], [2.374, 1.652, 23.106], [8.771, 3.399, 22.687], [0.933, 5.148, 21.581], [9.907, 3.752, 18.932], [3.937, 7.351, 15.193], [6.752, 7.075, 17.162], [6.184, 8.653, 21.589], [1.479, 6.446, 14.572], [7.262, 6.923, 18.967], [6.164, 5.142, 19.498], [4.768, -0.098, 21.106], [2.997, 7.028, 19.289], [4.856, 3.606, 18.973], [8.771, -0.099, 22.689], [7.628, 5.15, 23.117], [9.272, 0.503, 19.153], [10.069, 1.65, 23.059], [4.818, 5.151, 23.065], [2.046, 6.899, 21.299], [6.181, 1.652, 21.59], [2.364, 9.647, 16.867], [0.383, 3.685, 17.213], [3.52, 6.898, 22.691], [3.517, 3.399, 22.69], [6.829, 1.755, 17.299], [10.014, 6.898, 21.099], [4.817, 8.649, 23.062], [8.045, 5.543, 14.478], [2.374, 5.149, 23.111], [1.838, 1.298, 15.488], [1.232, 8.213, 19.47], [8.773, 6.9, 22.69], [7.627, 8.656, 23.116], [8.926, 8.224, 18.772], [10.46, 6.971, 18.488], [3.102, 4.244, 15.552], [4.766, 6.9, 21.106], [10.069, 5.147, 23.056], [4.766, 3.399, 21.107], [2.046, 3.401, 21.294], [10.069, 8.644, 23.058], [1.973, 6.607, 17.496], [6.303, 8.651, 19.573], [3.104, 0.423, 19.068], [7.705, 0.019, 17.96], [2.124, 7.981, 15.849], [8.923, 5.529, 18.693], [7.296, 6.903, 21.306], [2.2, 4.487, 17.27], [4.867, 10.177, 18.856], [3.047, 2.704, 17.784], [5.173, 0.594, 17.047], [8.495, 2.346, 18.548], [7.85, 8.372, 14.922], [3.337, 5.654, 13.869], [6.605, 8.362, 12.553], [8.863, 0.192, 11.925], [9.134, 4.684, 11.273], [4.083, 2.193, 15.66], [9.869, 6.787, 14.253], [5.847, 1.71, 19.371], [6.49, 0.623, 13.169], [8.856, 9.193, 16.631], [4.751, 9.532, 12.366], [1.275, 1.012, 12.956], [9.113, 0.211, 14.947], [-0.155, 1.574, 14.973], [3.54, 5.113, 18.784], [4.834, 2.654, 13.719], [6.158, 7.059, 15.18], [4.059, 8.342, 18.515], [4.97, 5.376, 10.59]]}, "run_times": ["melt and quench of 2 cells with the learned potential PET-MAD, 64 runs (162 atoms): 1,920 to 5,790 s each on 4 vCPUs (AMD EPYC, Intel Xeon).", "r²SCAN relaxation, 128 runs (162 atoms): 92 to 1,271 s each on 16 vCPUs (AMD EPYC, Intel Xeon).", "HSE06 single point, 4 runs (162 atoms): 438 to 804 s each on 16 vCPUs (AMD EPYC, Intel Xeon)."]}